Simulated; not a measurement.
{"formula": "BaYBr4", "space_group": "C2/c", "property": "electric field gradients and quadrupole couplings", "method": {"name": "r²SCAN+rVV10", "program": "dft", "known_error": "In our tests on 74 crystals, 83 quadrupole couplings of various elements lay typically 10% from the measured ones, and within 25% four times in five, though small ones can be far off."}, "notes": ["The gradients are for atoms at rest. Vzz is the tensor's principal value of largest size. A coupling is the size of eQVzz/h, for the isotope's tabulated quadrupole moment Q (Stone, IAEA, INDC(NDS)-0833, 2021). A site's number counts its element's sites in the structure's order."], "caution": "Some of these results are doubtful; see the notes after them.", "structure": {"cell": {"a": 9.432, "b": 13.857, "c": 6.652, "beta": 120.41}, "sites": [["Ba", "4e", 0, 0.1362, 0.25], ["Y", "4e", 0, 0.4985, 0.25], ["Br", "8f", 0.112, 0.3298, 0.5837], ["Br", "8f", 0.2113, 0.0647, 0.7938]], "relaxed_in": "r²SCAN+rVV10", "starting_structure": "a calculated one from the Alexandria database"}, "values": {"sites": {"Ba": {"Vzz_1e21_V_per_m2": 6.46, "asymmetry": 0.57, "isotope": "137Ba", "quadrupole_coupling_size_MHz": 36.9, "highest_NQR_line_MHz": 19.4}, "Y": {"Vzz_1e21_V_per_m2": -8.04, "asymmetry": 0.08}, "Br1": {"Vzz_1e21_V_per_m2": 7.03, "asymmetry": 0.46, "Vzz_axis": "at 46° to its shortest bond (to Y)", "isotope": "79Br", "quadrupole_coupling_size_MHz": 52.5, "highest_NQR_line_MHz": 27.2}, "Br2": {"Vzz_1e21_V_per_m2": -8.41, "asymmetry": 0.71, "Vzz_axis": "at 78° to its shortest bond (to Y)", "isotope": "79Br", "quadrupole_coupling_size_MHz": 62.8, "highest_NQR_line_MHz": 33.9}}}, "ground_state": {"method": "r²SCAN+rVV10", "program": "dft", "energy_above_hull_meV_per_atom": 54, "magnetic_order": "none"}, "notes_on_the_results": {"notes": ["By Löwdin's projections, Br1's p orbital along the axis of Vzz holds 1.76 electrons, and the two across it 1.83 each on average; Br2's p orbital along the axis of Vzz holds 1.85 electrons, and the two across it 1.78 each on average. These counts move charge from anions to cations, so they compare only between sites with like neighbours, and to about 0.03 electron. In our tests an imbalance of under 0.2 electron followed the gradient poorly.", "At Ba and Y, a coarser mesh of k-points may change the gradient by up to a quarter, or by 0.04 × 10²¹ V/m² where it is small.", "The remaining notes are on the crystal's structure and ground state.", "The ground state's bands, in r²SCAN+rVV10, touch or overlap only slightly, and that functional can close a real gap."]}, "run_times": {"this_property": ["r²SCAN+rVV10 single point with electric field gradients, 2 runs (12 atoms): 9 s (240 k-points) and 13 s (504 k-points) on 16 vCPUs (AMD EPYC).", "r²SCAN+rVV10 single point (12 atoms, 240 k-points): 25 s on 16 vCPUs (Intel Xeon).", "Together these used 13 vCPU-minutes."]}}